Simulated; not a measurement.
{"formula": "Ca5GeSe6", "space_group": "C2/m", "property": "dielectric response", "method": {"name": "r²SCAN perturbation theory for the field, and r²SCAN+rVV10 finite displacements for the vibrations, at 0 K", "program": "dft", "known_error": "In our tests against measurements, in r²SCAN, electronic permittivities of main-group and closed-shell compounds were typically 4% too high (65 crystals), and static ones from 20 to 40 were 16% off (20, mostly measured at room temperature)."}, "notes": ["The indices and the reflectance, at normal incidence, hold well below the gap and above the vibrations, and the polarisability is by Clausius and Mossotti's relation. A single permittivity is a mean over directions, and the single index and the reflectance follow from the mean electronic permittivity. The principal indices are listed lowest first, and the birefringence is their spread.", "Tensors have x along a and y in the plane of a and b, and a Born tensor is that of the atom at its site's listed position, with a row for each direction of the field. An element's sites are numbered in the structure's order.", "The listed frequencies are harmonic, at Γ and transverse, with each degenerate set given once. Stability away from Γ wasn't calculated.", "The remaining notes are on the crystal's structure and ground state.", "The gap in r²SCAN+rVV10 is typically 20 to 30% too narrow, by our tests."], "structure": {"cell": {"a": 7.191, "b": 12.453, "c": 7.19, "beta": 109.47}, "sites": [["Ca", "2a", 0, 0, 0], ["Ca", "4g", 0, 0.3338, 0], ["Ca", "4h", 0, 0.1667, 0.5], ["Ge", "2d", 0, 0.5, 0.5], ["Se", "4i", 0.2543, 0, 0.7459], ["Se", "8j", 0.2461, 0.3361, 0.7469]], "relaxed_in": "r²SCAN+rVV10", "starting_structure": "a calculated one from the Alexandria database"}, "values": {"static_permittivity": 28.9, "electronic_permittivity": 6.27, "ionic_permittivity": 22.6, "refractive_index": 2.5, "principal_refractive_indices": [2.502, 2.505, 2.508], "birefringence": 0.006, "reflectance_below_the_gap": 0.184, "electronic_polarisability_Å3_per_formula_unit": 46.2, "static_permittivity_tensor": [[31.0, 0, 3.7], [0, 24.6, 0], [3.7, 0, 31.0]], "electronic_permittivity_tensor": [[6.29, 0, 0], [0, 6.26, 0], [0, 0, 6.27]], "born_charges_e": [{"site": "Ca1", "mean": 2.46, "tensor": [[2.73, 0, -0.05], [0, 1.88, 0], [-0.06, 0, 2.76]]}, {"site": "Ca2", "mean": 2.46, "tensor": [[2.1, 0, 0.02], [0, 2.52, 0], [0.03, 0, 2.75]]}, {"site": "Ca3", "mean": 2.21, "tensor": [[2.43, 0, 0], [0, 2.43, 0], [-0.01, 0, 1.79]]}, {"site": "Ge", "mean": 3.85, "tensor": [[3.92, 0, -0.01], [0, 3.86, 0], [0.01, 0, 3.79]]}, {"site": "Se1", "mean": -2.61, "tensor": [[-2.96, 0, 0.51], [0, -2.28, 0], [0.49, 0, -2.58]]}, {"site": "Se2", "mean": -2.61, "tensor": [[-2.45, 0.35, -0.26], [0.24, -2.77, 0.45], [-0.24, 0.42, -2.62]]}], "infrared_active_frequencies_cm-1": [54, 64, 71, 105, 109, 110, 118, 142, 146, 163, 166, 175, 186, 196, 200, 208, 210, 250], "permittivity_that_each_adds": [7.87, 5.27, 4.51, 0.02, 0.08, 0.17, 0.13, 0.04, 0.01, 0.48, 0.31, 0.17, 1.23, 1.16, 0.91, 0.25, 0.0, 0.02], "other_optical_frequencies_cm-1": [111, 113, 115, 118, 125, 126, 135, 143, 161, 170, 182, 197, 207, 212, 217], "highest_polar_longitudinal_frequency_cm-1": 265}, "ground_state": {"method": "r²SCAN+rVV10", "program": "dft", "energy_above_hull_meV_per_atom": 40, "magnetic_order": "none"}, "notes_on_the_results": {"notes": ["Of the 22.6 that the ions add to the mean permittivity, 7.87 comes from the vibration at 54 cm⁻¹ (kinetic energy 61% Ge and 33% Se), 5.27 from that at 64 cm⁻¹ (69% Ge and 24% Se) and 4.51 from that at 71 cm⁻¹ (71% Ge and 24% Se). The polar vibrations' mean frequency, weighted by what each adds and taken over inverse squares, is 67 cm⁻¹.", "The lowest optical vibration's kinetic energy is 61% Ge and 33% Se, and the highest one's 92% Ca.", "The structure's symmetry forbids piezoelectricity."]}, "run_times": {"this_property": ["r²SCAN+rVV10 finite-difference Γ-point phonons with their ground state (12 atoms, 60 k-points): 3.5 min on 16 vCPUs (Intel Xeon).", "r²SCAN DFPT permittivity and Born charges with their ground state (12 atoms, 60 k-points, further k-points of its own for the field's response): 19 s on 16 vCPUs (AMD EPYC).", "Together these used 62 vCPU-minutes."]}}